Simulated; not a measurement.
{"formula": "RbLuO2", "space_group": "R-3m", "property": "point defect", "of": {"defect": "Mg on Lu's site"}, "method": {"name": "r²SCAN supercell at one k-point, searched from several starting structures in PBEsol, corrected for its size, and set against HSE06's band edges", "program": "VASP 6.6.1, with our DFT code for the band edges and the permittivity, and pydefect 0.10.1 for the correction", "known_error": "Twenty-four acceptors' levels were 0.26 eV from measured ones on average, and mostly too deep; formation energies were 0.5 eV off for Schottky and Frenkel pairs, nearly all in halides, and a like calculation of neutral oxygen vacancies was 0.8 eV off."}, "notes": ["Charges from +1 to −1 were calculated, in a supercell of 48 atoms whose images lie 9.6 Å apart. There, at one mean-value k-point, away from Γ, VASP relaxed nine defect structures with PBEsol, and then, with r²SCAN, the best at each charge that the defect held. A relaxation stops, often at its first step in the second functional, once it is predicted to gain under 4 meV more in the first or 8 meV in the second, and that gain is counted. One that runs out of steps may have up to 50 meV left. The size correction (after Kumagai and Oba) uses a static permittivity of 9.8 to 16.7 by axis.", "This Mg has no valence electron left to give once the defect's charge is −1, so at +1 the further holes are on the host's atoms. Only the nearest neighbours are listed, so longer bonds may be left out.", "The remaining notes are on the crystal's structure and ground state.", "The gap in r²SCAN is typically 20 to 30% too narrow, by our tests."], "caution": "Some of these results are doubtful; see the notes after them.", "structure": {"cell": {"a": 3.4, "c": 19.464}, "sites": [["Rb", "3a", 0, 0, 0], ["Lu", "3b", 0, 0, 0.5], ["O", "6c", 0, 0, 0.2246]], "relaxed_in": "r²SCAN", "starting_structure": "a measured one from the Crystallography Open Database"}, "values": {"stable_charges": null, "transition_levels": null, "formation_energy_with_fermi_level_at_valence_band_top_eV": null, "formation_energy_with_fermi_level_in_mid_gap_eV": null}, "ground_state": {"method": "r²SCAN", "program": "our DFT code", "energy_above_hull_meV_per_atom": 0, "magnetic_order": "none"}, "notes_on_the_results": {"notes": ["The band edges are HSE06's, by our DFT code, 5.0 eV apart. Aligned by the mean electrostatic potential, HSE06's valence-band top lies 0.94 eV below r²SCAN's, and its conduction-band bottom 0.29 eV above r²SCAN's, whose gap is 3.78 eV with the supercell's settings. Unless it is said below, a deep level stays put while those edges move, so its depth changes by that edge's shift.", "The defect's levels aren't settled, since r²SCAN puts Lu's 4f levels so high that they make much of the valence-band top, and would take a hole that belongs elsewhere.", "What follows is what came out all the same, and none of it is settled. As the Fermi level rises through the gap, the defect's charge goes from +1 to 0, then −1. (+1/0) isn't settled: it comes out 0.16 eV above the valence-band top and 4.86 eV below the conduction-band bottom, but would move towards the trapped hole's level by as much as that one is too deep. The crossing (+1/−1) doesn't depend on that, and lies 0.48 eV above the valence-band top. (0/−1) lies 0.80 eV above the valence-band top and 4.21 eV below the conduction-band bottom: its hole traps itself on a pair of O that were 2.99 Å apart. That comes from the closed shell's own orbital, counted from the band edge, which avoids the self-interaction that spreads such a carrier. This level moves with that edge, so HSE06's shift is no part of its depth.", "At a charge of −1, it has 6 O at 2.25 to 2.30 Å, where Lu had 6 O at 2.26 Å. At a charge of +1, it has 6 O at 2.03 to 2.39 Å, where Lu had 6 O at 2.26 Å, and lies 0.3 Å off the site, and 2 O atoms have moved 0.7 Å towards the defect's site, and two O have formed a bond of 1.57 Å. At a charge of 0 the defect has the trapped hole. It is shared by two O, which close from 2.99 to 2.67 Å and hold 37% and 35% of its orbital.", "Formation energy, not settled: 0.06 eV with the Fermi level in mid-gap (1.60 eV at the valence-band top and −2.45 eV at the conduction-band bottom), under the conditions of growth that favour the defect most, with chemical potentials, counted from the elements at 0 K, of −4.85 eV for Mg and −8.44 eV for Lu, in equilibrium with solid MgO from the Materials Project and solid Rb₂O₂ from the Materials Project. Where the energy is below zero, the defect would form until it had moved the Fermi level.", "At a charge of 0 the defect can capture an electron from the conduction-band bottom, which frees 4.21 eV. Its luminescence isn't settled, since its levels aren't, so these numbers are only for information. The atoms then move, by 2.4 amu^½ Å in mass-weighted distance, and give 1.01 eV to phonons, so the emission peaks at 3.21 eV. Of that relaxation, 0.42 eV is the correction for the cell's size, mostly for the ions' polarisation beyond it. The motion and its forces are only those within the cell. By the forces that set off that motion, the phonons' mean energy is 48 meV, and so the Huang–Rhys factor is 21. That makes the band 0.52 eV wide at half its height in the cold, and 0.61 eV at 300 K. The two states' parabolas cross 2.6 eV up, which is the classical barrier to capture without light. Any error in HSE06's gap passes into these energies.", "Another form of this crystal is 2 meV per atom lower, so this one may be unstable to a distortion that this supercell can't hold."]}, "run_times": {"this_property": ["Our DFT code, r²SCAN single point (4 atoms, 196 k-points): 6 s on 4 vCPUs (Intel Xeon).", "Our DFT code, HSE06 single point with band energies (4 atoms, 100 k-points, bands at 1 k-point): 11 s on 16 vCPUs (Intel Xeon).", "Our DFT code, r²SCAN single point with band energies (4 atoms, 432 k-points, bands at 4 k-points): 5 s on 4 vCPUs (Intel Xeon).", "Our DFT code, r²SCAN DFPT Γ-point phonons, permittivity and Born charges with their ground state (4 atoms, 196 k-points, further k-points of its own for the field's response): 21 s on 4 vCPUs (AMD EPYC).", "pydefect, finite-size charge corrections, 14 runs: 1 to 3 s each on 4 vCPUs, summing to 28 s.", "Its runs, timed or not, include those on the perfect crystal, and any on an element, but not those behind its hull of competing phases."]}}